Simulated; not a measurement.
{"formula": "Ba2NpSe2S2", "space_group": "I4/mmm", "property": "magnetic ordering temperature, exchange couplings and magnons", "method": {"name": "r²SCAN linear response, with a classical Monte Carlo", "program": "The DFT code and UppASD 6.0.2", "known_error": "Our tests had too few crystals with such spins to give its error."}, "notes": ["These values belong to the calculated collinear order, which may well not be the real one, and another order would have others.", "The spins are turned slightly, with all the electrons free to relax, and the energy is mapped on E = −Σ J e·e over pairs of unit vectors, so a positive J favours parallel spins.", "The response is on a k-mesh of 60 points, with 152 empty bands and a smearing of 0.05 eV.", "The Curie–Weiss temperature is much rougher than an ordering temperature, and can have the wrong sign where couplings compete.", "With the same couplings, quantum spins S would have mean-field and Curie–Weiss temperatures (S + 1)/S times as large as these classical ones.", "The remaining notes are on the crystal's structure and ground state.", "A partly filled 5f shell has several states in r²SCAN, and a calculation can end in one that is up to 0.1 eV per atom above the lowest, with another gap and another ranking of the magnetic orders.", "The ground state's moments on neptunium are the spins alone, without the orbital moments that spin–orbit coupling brings. The real moments on neptunium, and their order, may be quite different, or they may vanish.", "r²SCAN puts the filled 5f levels of neptunium too high and the empty ones too low, so the real gap may be much wider than r²SCAN's.", "With spin–orbit coupling a gap in r²SCAN+rVV10 is usually too narrow, so it needn't be nearer the real one than the gap without.", "r²SCAN+rVV10 can choose the wrong magnetic order, or give one to a crystal that really has none."], "caution": "Some of these results are doubtful; see the notes after them.", "values": {"neel_temperature_K": null}, "structure": {"cell": {"a": 5.179, "c": 16.5}, "sites": [["Ba", "4e", 0, 0, 0.3617], ["Np", "2a", 0, 0, 0], ["Se", "4e", 0, 0, 0.1692], ["S", "4c", 0, 0.5, 0]], "relaxed_in": "r²SCAN+rVV10", "starting_structure": "a calculated one from the Alexandria database"}, "ground_state": {"method": "r²SCAN+rVV10", "program": "dft", "energy_above_hull_meV_per_atom": 15, "magnetic_order": "antiferromagnetic", "kind_of_order_is_decided_in_this_method": false}, "notes_on_the_results": {"notes": ["Because of the f moments of Np, none of the figures below is given as a value.", "In this calculation it is an insulator. Its spins are Np 3.00 μB, with what they induce around them. Spin–orbit coupling is left out, and the functional describes the f moments of Np badly, so what follows may be far from the truth.", "The chief couplings in meV, each with the first atom's number of such neighbours and how their spins lie: Np–Np −2.18 (2 at 5.18 Å, parallel), −1.48 (2 at 5.18 Å, opposed), −0.09 (4 at 7.32 Å, opposed), −0.02 (8 at 9.03 Å, half opposed), −0.18 (4 at 10.36 Å, parallel).", "All of one atom's couplings add up to: Np −1.43 meV. In such a sum each counts as positive where it favours this order. The model fades them out between 7 and 14 Å, and each sum is of the faded ones, though the chief couplings are given whole. Pairs that the crystal's symmetry relates have different couplings in this order, which no Heisenberg model on a rigid lattice would give. The couplings are therefore averaged, and then add up to: Np −0.03 meV. In the model, parallel spins lie 4.1 meV per spin above this order, with the structure held.", "Cooled in UppASD, the model ends in a spiral or canted state, 3.3 meV per spin below this order. In that state the Np–Np pairs at 5.18 Å that are parallel in this order have a mean cosine of −1.00, and the Np–Np pairs at 7.32 Å that are opposed in this order have a mean cosine of +1.00. That is for the averaged couplings. With those that were calculated, a small turn lowers this order's energy markedly, so a canted state or another order may lie lower.", "In a classical Monte Carlo (UppASD) the cooled state orders at 9.0 K, against 25 K in mean field. That state isn't the collinear order that was calculated. Couplings from small turns may not hold so far from the calculated order, so they suggest only that turning some spins would lower it. In one direction its order has next to no stiffness, since its layers or chains are hardly coupled or since couplings cancel, and a lone layer or chain of such spins never quite orders. So the Monte Carlo's figure is only an estimate: the temperature at which the order spreads across the finite sample that was simulated, or across one of its layers. Whether and where the real crystal orders would depend on its anisotropy and on quantum fluctuations, which are left out. The Curie–Weiss temperature is −32 K for these classical spins.", "In our tests this response put near neighbours' couplings up to about 4 meV too far in favour of the order that it started from. With couplings as weak as these, that can decide whether the order is stable, and raise its temperature and its magnons' energies and speeds.", "The remaining notes are on the crystal's structure and ground state.", "The magnetic order is undecided, since the states that were compared may fill their orbitals differently."]}, "run_times": {"this_property": ["r²SCAN single point (14 atoms, 36 k-points, spin-polarised, light settings): 85 s on 4 vCPUs (Intel Xeon).", "r²SCAN single point with exchange couplings (14 atoms, 60 k-points, spin-polarised): 3.6 min on 32 vCPUs (Intel Xeon).", "UppASD, classical Heisenberg Monte Carlo temperature scan with the model's ground state (2 spins and 52 couplings per cell, supercells of some thousands of spins): 54 s on 16 vCPUs (AMD EPYC).", "Together these used 2.3 vCPU-hours."]}}